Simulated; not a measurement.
{"formula": "Rb4NpSe5", "space_group": "I4", "property": "Bader charges", "method": {"name": "r²SCAN+rVV10, with Bader's analysis of the density", "program": "our DFT code", "known_error": "In our tests on over 100 crystals, our DFT code's and VASP's mean charges of an element differed by 0.01 e in the median, and by about 0.3 e at most, in perchlorates, where our DFT code's match a calculation with all the electrons."}, "notes": ["Sites are numbered by element in the order of the structure's list, and are given only where an element's atoms differ by 0.05 e or more.", "A Bader charge is not an oxidation state: in a salt it's usually smaller, and in an alloy it also counts how the atoms share the space.", "Our own script averages the atoms' charges, and gives any maximum of the density on a bond between two like atoms of a non-metal or metalloid to those atoms.", "Electrons between the atoms, as in an electride, count as an atom's unless the density has a maximum there.", "The values leave out spin–orbit coupling.", "The remaining notes are on the crystal's structure and ground state.", "A partly filled 5f shell has several states in r²SCAN, and a calculation can end in one that is up to 0.1 eV per atom above the lowest, with another gap and another ranking of the magnetic orders.", "The ground state's moments on neptunium are the spins alone, without the orbital moments that spin–orbit coupling brings. The real moments on neptunium, and their order, may be quite different, or they may vanish.", "r²SCAN puts the filled 5f levels of neptunium too high and the empty ones too low, which can close a gap, and then makes its magnetic order unreliable.", "r²SCAN+rVV10 can give a metal moments that are too large, or that the real one lacks, and can choose the wrong order."], "caution": "The crystal's structure or ground state is in some doubt; see the notes after the results.", "structure": {"cell": {"a": 10.378, "c": 6.671}, "sites": [["Rb", "8c", 0.0825, 0.3047, 0], ["Np", "2a", 0, 0, 0.4657], ["Se", "2a", 0, 0, 0.0622], ["Se", "8c", 0.0853, 0.2429, 0.502]], "relaxed_in": "r²SCAN+rVV10", "starting_structure": "a calculated one from the Alexandria database"}, "values": {"mean_charges_e": {"Rb": 0.79, "Np": 1.86, "Se": -1.0}, "charges_of_unlike_sites_e": {"Se1": -1.08, "Se2": -0.99}, "mean_basin_volumes_Å3": {"Rb": 29.5, "Np": 21.3, "Se": 43.6}}, "ground_state": {"method": "r²SCAN+rVV10", "program": "our DFT code", "energy_above_hull_meV_per_atom": 144, "magnetic_order": "ferromagnetic", "kind_of_order_is_decided_in_this_method": false}, "notes_on_the_results": {"notes": ["The remaining notes are on the crystal's structure and ground state.", "The magnetic order is undecided, since the lowest states are too close to rank with confidence."]}, "run_times": {"this_property": ["Our DFT code, r²SCAN+rVV10 single point with Bader charges (10 atoms, 256 k-points, spin-polarised): 2.9 min on 16 vCPUs (Intel Xeon)."]}}